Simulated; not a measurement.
{"formula": "SrCaCr2O8", "space_group": "I-4m2", "property": "phonon spectrum", "method": {"name": "harmonic phonons by finite displacements in r²SCAN", "program": "The DFT code for the forces and phonopy 4.13 for the interpolation, with our own scripts for the force constants and sums", "known_error": "In our tests of r²SCAN on insulators without moments, the highest optical frequency at Γ, without any longitudinal shift, was typically 1.3% from the measured one (91 crystals) and the entropy at 298 K 1.2% (62), with nine in ten within about 6 and 4%, but one soft polar mode was 30% too low."}, "notes": ["The force constants are from frozen waves at 4 distinct wavevectors, on a superlattice that is at least 12 Å across.", "The LO–TO splitting is from Born charges and ε∞ found by perturbation theory with r²SCAN.", "The optical frequencies at Γ are without the shift of the longitudinal modes.", "The sums over the modes are given whether or not the crystal survives to each temperature, and leave out anharmonicity and thermal expansion.", "An instability between the calculated wavevectors could be missed, as could a weak one to a uniform strain.", "The Debye temperature is that of a Debye spectrum with the same mean frequency, and can lie far from the usual one, which rests on the sound waves.", "The dispersion's lines are in the reciprocal axes of the conventional cell, and run from Γ up to the wave that doubles the primitive cell. A point with * is interpolated, which is least sure for the lowest branches, and can make a real mode imaginary. At ζ = 0 the longitudinal modes have their shift for that direction.", "Wavevectors q are in the reciprocal axes of the conventional cell.", "The remaining notes are on the crystal's structure and ground state.", "In a chromate or an alkali metal's vanadate, the gap in r²SCAN can be too wide, as four were by 15 to 23% in our tests."], "values": {"has_imaginary_modes": false, "highest_frequency_cm-1": 1022, "optical_frequencies_at_gamma_cm-1": [49, 101, 101, 127, 127, 130, 143, 169, 169, 194, 209, 209, 227, 232, 232, 316, 354, 357, 357, 389, 396, 396, 422, 441, 477, 901, 901, 904, 914, 937, 937, 941, 943], "highest_longitudinal_frequency_at_gamma_cm-1": 1022, "frequencies_at_zone_boundary_cm-1": {"q = (0, 0, 1)": [36, 36, 90, 103, 112, 114, 114, 139, 139, 142, 160, 160, 197, 216, 216, 228, 229, 229, 322, 336, 357, 357, 387, 387, 400, 408, 460, 479, 896, 896, 913, 941, 948, 948, 950, 978], "q = (1/2, 0, 1/2)": [65, 78, 91, 94, 109, 111, 131, 147, 154, 166, 178, 180, 191, 204, 218, 225, 233, 235, 321, 342, 364, 367, 382, 384, 400, 408, 448, 481, 901, 905, 911, 913, 931, 939, 945, 1011], "q = (1/2, 1/2, 0)": [77, 80, 98, 112, 115, 119, 122, 126, 138, 160, 166, 183, 184, 195, 207, 222, 223, 232, 325, 341, 363, 364, 377, 380, 412, 416, 449, 472, 904, 912, 917, 924, 940, 944, 965, 981]}, "dispersion_cm-1": {"(ζ, 0, 0)": {"ζ = 0": [0, 0, 0, 49, 101, 102, 127, 130, 130, 143, 169, 194, 202, 209, 211, 227, 232, 257, 316, 354, 357, 358, 389, 396, 396, 422, 441, 477, 901, 904, 914, 934, 937, 941, 943, 993], "ζ = 1/2*": [21, 65, 86, 96, 107, 115, 129, 130, 138, 146, 165, 184, 195, 201, 213, 225, 229, 233, 321, 344, 358, 363, 378, 392, 401, 419, 449, 478, 901, 909, 913, 930, 941, 944, 950, 989], "ζ = 1": [36, 36, 90, 103, 112, 114, 114, 139, 139, 142, 160, 160, 197, 216, 216, 228, 229, 229, 322, 336, 357, 357, 387, 387, 400, 408, 460, 479, 896, 896, 913, 941, 948, 948, 950, 978]}, "(ζ, ζ, 0)": {"ζ = 0": [0, 0, 0, 49, 101, 102, 127, 130, 130, 143, 169, 194, 202, 209, 211, 227, 232, 257, 316, 354, 357, 358, 389, 396, 396, 422, 441, 477, 901, 904, 914, 934, 937, 941, 943, 993], "ζ = 1/4*": [47, 58, 71, 72, 105, 118, 118, 132, 139, 141, 170, 195, 196, 199, 207, 226, 231, 244, 320, 349, 359, 360, 386, 389, 399, 422, 444, 474, 901, 912, 913, 930, 940, 943, 949, 990], "ζ = 1/2": [77, 80, 98, 112, 115, 119, 122, 126, 138, 160, 166, 183, 184, 195, 207, 222, 223, 232, 325, 341, 363, 364, 377, 380, 412, 416, 449, 472, 904, 912, 917, 924, 940, 944, 965, 981]}, "(0, 0, ζ)": {"ζ = 0": [0, 0, 0, 49, 101, 101, 127, 127, 130, 143, 169, 169, 209, 209, 213, 232, 232, 313, 316, 354, 357, 357, 389, 396, 396, 422, 442, 477, 901, 901, 910, 914, 937, 937, 943, 1022], "ζ = 1/2*": [62, 62, 73, 84, 84, 108, 108, 140, 151, 172, 180, 180, 188, 217, 217, 235, 235, 252, 319, 345, 363, 363, 383, 383, 392, 408, 447, 486, 907, 908, 908, 915, 929, 929, 944, 1014], "ζ = 1": [36, 36, 90, 103, 112, 114, 114, 139, 139, 142, 160, 160, 197, 216, 216, 228, 229, 229, 322, 336, 357, 357, 387, 387, 400, 408, 460, 479, 896, 896, 913, 941, 948, 948, 950, 978]}}, "density_of_states": {"bin_width_cm-1": 100, "percent_of_modes": [10, 27, 14, 18, 9, 0, 0, 0, 0, 21, 1]}, "mean_frequency_cm-1": 392, "mean_frequency_by_element_cm-1": {"Sr": 154, "Ca": 181, "Cr": 454, "O": 433}, "debye_temperature_of_the_mean_frequency_K": 752, "widest_gap_cm-1": 409, "branch_groups": [{"branches": 19, "range_cm-1": [0, 325], "kinetic_energy_percent": {"O": 54, "Sr": 16, "Ca": 16, "Cr": 15}}, {"branches": 7, "range_cm-1": [336, 423], "kinetic_energy_percent": {"O": 88, "Cr": 11}}, {"branches": 1, "range_cm-1": [441, 460], "kinetic_energy_percent": {"O": 79, "Cr": 21}}, {"branches": 1, "range_cm-1": [472, 487], "kinetic_energy_percent": {"O": 77, "Cr": 23}}, {"branches": 8, "range_cm-1": [896, 1022], "kinetic_energy_percent": {"O": 75, "Cr": 25}}], "zero_point_energy_meV_per_atom": 72.9, "vibrational_free_energy_meV_per_atom": {"50 K": 73, "100 K": 71, "200 K": 60, "298 K": 41, "600 K": -51, "1000 K": -226}, "vibrational_entropy_J_per_K_mol_atoms": {"50 K": 1.8, "100 K": 6.3, "200 K": 14.8, "298 K": 21.5, "600 K": 35.9, "1000 K": 47.8}, "isochoric_heat_capacity_J_per_K_mol_atoms": {"50 K": 3.9, "100 K": 9.3, "200 K": 15.2, "298 K": 18.3, "600 K": 22.5, "1000 K": 23.9}, "isochoric_specific_heat_at_298_K_J_per_g_K": 0.611, "mean_on_site_force_constant_N_per_m": {"Sr": 145, "Ca": 86, "Cr": 1018, "O": 267}, "rms_displacement_along_one_axis_at_298_K_Å": {"Sr": 0.093, "Ca": 0.103, "Cr": 0.092, "O": 0.128}, "rms_displacement_along_one_axis_at_0_K_Å": {"Sr": 0.04, "Ca": 0.052, "Cr": 0.041, "O": 0.067}, "rms_displacement_by_axis_at_298_K_Å": {"Sr": {"c": 0.074, "perpendicular to c": 0.102}, "Ca": {"c": 0.086, "perpendicular to c": 0.11}, "Cr": {"c": 0.073, "perpendicular to c": 0.1}, "O": {"c": 0.106, "perpendicular to c": 0.138}}}, "structure": {"cell": {"a": 7.393, "c": 6.391}, "sites": [["Sr", "2a", 0, 0, 0], ["Ca", "2c", 0, 0.5, 0.25], ["Cr", "2b", 0, 0, 0.5], ["Cr", "2d", 0, 0.5, 0.75], ["O", "8i", 0.1786, 0, 0.653], ["O", "8i", 0.3262, 0, 0.0911]], "relaxed_in": "r²SCAN", "starting_structure": "a calculated one from the Alexandria database"}, "ground_state": {"method": "r²SCAN", "program": "dft", "energy_above_hull_meV_per_atom": 16, "magnetic_order": "none"}, "notes_on_the_results": {"notes": ["The zone's boundary is listed only where a wave doubles the cell. The softest mode there has 33% of its kinetic energy on O, 30% on Sr, 27% on Cr and 10% on Ca, and moves the atoms mostly perpendicular to c."]}, "run_times": {"this_property": ["r²SCAN single point, 17 runs (12 atoms, 128 k-points): 16 to 25 s each on 4 vCPUs (AMD EPYC), summing to 6.5 min.", "r²SCAN single point, 38 runs (24 atoms, 64 k-points): 11 to 19 s each on 16 vCPUs (AMD EPYC), summing to 9.7 min.", "r²SCAN DFPT permittivity and Born charges with their ground state (12 atoms, 5×5×5 k-mesh, further k-points of its own for the field's response): 11 s on 16 vCPUs (AMD EPYC).", "phonopy, phonon spectrum and thermal properties from given force constants (12 atoms): 10 s on 4 vCPUs (Intel Xeon).", "phonopy, phonon density of states from given force constants (12 atoms): 4 s on 4 vCPUs (Intel Xeon).", "phonopy, phonon dispersion from given force constants (12 atoms): 1 s on 4 vCPUs (Intel Xeon).", "Together these used 3.1 vCPU-hours."]}}